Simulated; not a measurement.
{"step": "Si3H8* → SiH3SiH2* + SiH3*", "face": "C54-TiSi₂(131)", "about": "Part of a network of reactions for the thermal atomic layer deposition of TiSi2 on itself. The slab was cut from the crystal at rev-vdW-DF2's lattice (a = 4.805, b = 8.267, c = 8.541 Å), and is 7.5 Å thick, with its lowest 50% of atoms held and Si and Ti outermost. In rev-vdW-DF2 its surface energy is 10% above that of the lowest face that was tried, (111), at chemical potentials midway between those of the film's equilibria with its two neighbouring solids. In rev-vdW-DF2's tests of this slab with Cl, CO and an adatom, a finer k-mesh than the energies' moved an energy of adsorption by up to 0.01 eV (0.8%), a wider cell (where the site was the same) by 0.008 eV (0.5%), and more held layers by 0.01 eV (0.7%), where the percentages are of those energies' mean size. By rev-vdW-DF2's static energies this ending would take up more Si even at the film's Si-poor limit, so a lone fragment here binds to a face that would probably be partly covered. The film is taken to be this form of the crystal, though it may grow in another, or be amorphous.", "method": "Plane-wave PAW DFT in our DFT code. rev-vdW-DF2 made the structures and vibrations, from starts that learned potentials proposed, and r²SCAN+rVV10, optB88-vdW and RPBE are single points on those structures. optB88-vdW is close kin to rev-vdW-DF2, so their agreement shows little, and RPBE has no dispersion, so it binds large fragments too weakly. A star marks what is adsorbed. Each fragment is alone in its cell on a clean face, where a film that grows is crowded and rough. Energies are electronic, with no zero-point energy unless they say so. The slab is Ti24Si48, with its lowest 36 atoms held, in a cell of 1.11 nm² by 25 Å, with a dipole correction. Its k-mesh is 2×2 shifted for structures and 3×3 shifted for energies, which are extrapolated from a Gaussian smearing of 0.2 eV. Each energy had a search for lower electronic states. rev-vdW-DF2's also tested for a magnet, and the other methods have spin only where it found one. Wavenumbers are with the slab held still, so by the reduced mass the stretch of a bond to one of its atoms is too low, by up to about half where that atom is much the lighter. Reactants and products are each at their lowest found, and apart, from runs that aren't among those timed here. For a metal complex that any cycle doses, a whole silane, H2, O2, O3 and N2O, that is only among the forms in which it lands from the gas. Free molecules and solids were relaxed in rev-vdW-DF2 too, in cells and meshes of their own, and each method has one cutoff for them and the slab. Atoms count as bonded within 1.22 times the sum of their covalent radii plus 0.1 Å, and hollows of different stacking aren't told apart.", "search": "The learned potential PET-MAD began 18 scans and 40 guesses with the bonds half made, and refined the lowest, which it also tried at 24 other places. Another learned potential climbed from 32 copies of the lowest tops. DFT tried 2 of the lowest paths, and a lower one may exist. Moves between sites and conformers are taken to be faster than the step. One calculator jumped between all these structures, which is the likely cause of any warning on its trajectory's energy.", "known_errors": ["Against 15 barriers of small molecules on Ru, Rh, Ir and NiAl, derived from measurements (three are those of functionals that match molecular beams, one of them RPBE), the mean absolute error was 0.41 eV (46% of the mean size) in rev-vdW-DF2, 0.50 (55%) in r²SCAN+rVV10, 0.35 (39%) in optB88-vdW and 0.16 (18%) in RPBE. On average rev-vdW-DF2 put the 7 from the gas 0.56 eV (77%) too low, the 5 splittings on the surface 0.29 eV (31%) too low and the 3 recombinations 0.28 eV (22%) too high. In rev-vdW-DF2, 29 differences between them of over 0.2 eV (0.87 on average) were 58% off, and 86% had the right sign. So rev-vdW-DF2 missed our pass mark (0.2 eV and 25%, with differences under 50% off and 85% right in sign). RPBE met it. Trends between faces are barely tested. No measured case had a halogen, a precursor or a large ligand, or was on Mo or a silicide.", "A random 162 steps were searched again on PET-MAD alone, about three times as hard and from another seed. In rev-vdW-DF2 its top was over 0.1 eV lower (about 14% of a typical barrier) in 24, and that much higher in 11. Only 10 of the lower ones were converged saddles that lead to the products, and those were at most 0.5 eV lower.", "As a test of the program alone, VASP made r²SCAN+rVV10 single points on the same structures for 1099 steps of smaller fragments without spin. Its barriers differed from our DFT code's by a mean 0.004 eV (0.6% of their mean size), and by at most 0.03."], "outcome": "On the lowest proposed path DFT couldn't converge this step's saddle, so the barrier is only an estimate, which may be too high or too low. The top is no stationary point: DFT relaxed it with its reacting coordinates held where PET-MAD's path was highest, and with springs on any other bond within the adsorbate that was about to part. ", "in_rev-vdW-DF2": {"apart": {"Si3H8*": "Si to 1 Si and 2 Ti (×2); H to 1 Ti (×3); Si to 2 Si and 1 Ti; H to 1 Si", "SiH3SiH2*": "Si to 3 Si and 2 Ti; H to 1 Ti (×3); Si to 2 Ti", "SiH3*": "Si to 3 Si and 2 Ti; H to 1 Ti (×2)"}, "at_the_top": {"bonds_to_the_slab_Å": {"Si1–Si(s)": [2.31], "Si1–Ti(s)": [2.6, 2.69], "H3–Ti(s)": [1.92], "H4–Ti(s)": [1.96], "Si5–Si(s)": [2.43], "Si5–Ti(s)": [2.57], "H7–Ti(s)": [1.86], "Si8–Ti(s)": [2.59, 3.16], "Si8–Si(s)": [2.6, 2.61], "H9–Ti(s)": [1.87], "H11–Ti(s)": [1.84]}, "own_bonds_Å": {"Si1–H2": 1.49, "Si1–H3": 1.6, "Si1–H4": 1.58, "Si5–H6": 1.51, "Si5–H7": 1.68, "Si5–Si8": 2.53, "Si8–H9": 1.72, "Si8–H10": 1.5, "Si8–H11": 1.76}, "bader_charge_e": -1.22, "bader_charges_e": {"Si1": 1.48, "Si5": 0.88, "Si8": 1.27}, "work_function_eV": {"clean": 4.38, "with_it": 4.4}, "d_band_centre_of_the_bonded_atoms_when_clean_eV": 1.09, "largest_move_of_a_slab_atom_Å": 0.22, "wavenumbers_cm-1": "81i 141 150 163 197 228 277 288 324 395 414 467 475 492 524 574 599 608 621 686 890 991 1167 1189 1241 1359 1391 1446 1498 1631 2022 2089 2158"}}, "doubts": ["Some of these results are doubtful; see the notes after them."], "notes_on_the_results": {"doubts": ["On PET-MAD the molecule broke as it landed in 30 of 112 tries, so it probably also has a faster way to split than this one."]}, "run_times": ["a search for a fragment's poses with the learned potential PET-MAD (83 atoms): 1,132 s on 16 vCPUs (AMD EPYC).", "a search for a step's saddles with the learned potential PET-MAD (83 atoms): 1,386 s on 16 vCPUs (AMD EPYC).", "rev-vdW-DF2 search for a saddle and its ends in our DFT code, with the learned potential PET-MAD choosing the steps (83 atoms): 928 s on 16 vCPUs (AMD EPYC).", "rev-vdW-DF2 relaxation of a slab in our DFT code (72 atoms): 31 s on 16 vCPUs (AMD EPYC).", "rev-vdW-DF2 single point on a slab in our DFT code, with a search for lower electronic states, 3 runs (72 to 83 atoms): 14 to 344 s each on 16 vCPUs (AMD EPYC).", "r²SCAN+rVV10 single point on a slab in our DFT code, with a search for lower electronic states, 2 runs (72 to 83 atoms): 104 to 233 s each on 16 vCPUs (AMD EPYC, Intel Xeon).", "optB88-vdW single point on a slab in our DFT code, with a search for lower electronic states, 2 runs (72 to 83 atoms): 31 to 35 s each on 16 vCPUs (AMD EPYC).", "RPBE single point on a slab in our DFT code, with a search for lower electronic states, 2 runs (72 to 83 atoms): 30 to 40 s each on 16 vCPUs (AMD EPYC, Intel Xeon).", "searches for saddles and their ends with a learned potential, and not DFT (83 atoms): 24 s on one shared H100.", "rev-vdW-DF2 force constants of an adsorbate by finite differences in our DFT code, 2 runs (83 atoms): 231 to 565 s each on 16 vCPUs (AMD EPYC, Intel Xeon)."]}